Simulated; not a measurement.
{"formula": "SrMgCo2Ge2", "space_group": "P-3m1", "property": "magnetic ground state among collinear orders", "method": {"name": "r²SCAN", "program": "dft", "known_error": "On metals of V to Ni other than oxides and halides in our tests, it told rightly whether a magnet has a net moment or is an antiferromagnet in 82 of 96, made strong magnets' net moments 14% too large on average, and gave moments to 13 of 22 that have no magnetic order. Its competing phases and elements may have used any of our builds. Put on one zero, their energies agreed within 0.13 meV per atom in nine of ten, but about one magnetic run in fifty ended in another state."}, "notes": ["The moments are spins alone, and a site's is that within a sphere whose radius is about 0.4 of its atom's shortest bond.", "r²SCAN puts the magnetic metals Cr, Fe and Co too low in energy beside many of their compounds, so one that has been made can seem unstable, most of all where that element is among its competing phases.", "Plain r²SCAN's moments in the antiferromagnetic metals that we tested were about right where the measured ones are large, but 1 to 2 μB too high where those are about 2 μB or less. Plain r²SCAN also gives moments, small or large, to many metals that have no magnetic order."], "caution": "Some of these results are doubtful; see the notes after them.", "structure": {"cell": {"a": 4.181, "c": 7.297}, "sites": [["Sr", "1a", 0, 0, 0], ["Mg", "1b", 0, 0, 0.5], ["Co", "2d", "1/3", "2/3", 0.3688], ["Ge", "2d", "1/3", "2/3", 0.7019]], "relaxed_in": "r²SCAN", "starting_structure": "a calculated one from the Alexandria database"}, "values": {"magnetic_order": "antiferromagnetic", "kind_of_order_is_decided_in_this_method": true, "net_moment_μB_per_formula_unit": 0.0, "site_moments_μB": {"Co": [1.31, -1.31]}, "list_of_orders": [{"order": "the ground state's order (spins opposed in 1/3 of the Co–Co pairs at 3.04 Å, all at 5.15 Å and 2/3 at 5.93 Å)", "energy_meV_per_magnetic_atom": -10.4}, {"order": "spins opposed in 1/3 of the Co–Co pairs at 3.04 Å, all at 5.15 Å and 1/3 at 5.93 Å", "energy_meV_per_magnetic_atom": -8.2}, {"order": "spins opposed in 2/3 of the Co–Co pairs at 3.04 Å, none at 5.15 Å and 1/3 at 5.93 Å", "energy_meV_per_magnetic_atom": -3.5}, {"order": "spins opposed in 2/3 of the Co–Co pairs at 3.04 Å, none at 5.15 Å and 2/3 at 5.93 Å", "energy_meV_per_magnetic_atom": -2.7}, {"order": "parallel spins (1.0 μB on Co)", "energy_meV_per_magnetic_atom": 0}, {"order": "spins opposed in all of the Co–Co pairs at 3.04 Å, all at 5.15 Å and all at 5.93 Å", "energy_meV_per_magnetic_atom": 36}]}, "ground_state": {"method": "r²SCAN", "program": "dft", "energy_above_hull_meV_per_atom": 67}, "notes_on_the_results": {"notes": ["By their coarse meshes of k-points, the list's energies can be several meV off.", "Spins are opposed in 1/3 of the Co–Co pairs at 3.08 Å and in 2/3 at 4.18 Å. The spins form alternating (011) layers, 3.2 Å apart.", "This is the lowest state found from 11 collinear starts. The list's distances and energies, per Co, are from rougher runs with fewer k-points, on the structure relaxed from parallel spins. With the two compared states relaxed and with the full k-points, this state lies 16.0 meV per Co below parallel spins. The list leaves out further states, from −0.2 up.", "In its magnetic order, a distortion strains the crystal by up to 0.4% and shifts atoms by up to 0.02 Å, which is averaged out in the structure that is given."]}}